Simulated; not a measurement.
{"formula": "BaPt2In2", "space_group": "P4/nmm", "property": "relaxed structure and formation energy", "method": {"name": "r²SCAN", "program": "our DFT code", "known_error": "On alloys and other crystals with few anions or none in our tests, it missed measured formation enthalpies by 0.05 eV per atom and volumes by 1.5% on average. Its competing phases and elements may have used any of our builds. Put on one zero, their energies agreed within 0.13 meV per atom in nine of ten, but about one magnetic run in fifty ended in another state."}, "notes": ["A learned potential took the relaxation's first steps, and DFT finished it. No distortion of lower symmetry was looked for, except any that an order of spins or orbitals brings, so the crystal may be unstable against one.", "The values with spin–orbit coupling rest on a further run, with no atom moved. All the others leave it out. In our tests on six compounds, our DFT code and VASP differed by 0.01 eV per atom on average in the coupling's effect on the formation energy.", "The hull is built from a list of measured and predicted phases of these elements, in the same method. Most of those were relaxed by a learned potential and then loosely by DFT, which in a few left the potential's cell as it was.", "In our tests the cohesive energies of 22 transition metals missed by 0.4 eV per atom on average, and a compound carries its elements' errors in proportion.", "The states at the Fermi level are averaged over about 0.1 eV.", "A label such as Pt1 counts that element's sites, in the structure's order.", "The formation energy is relative to bcc Ba, fcc Pt and tetragonal In."], "values": {"formation_energy_eV_per_atom": -0.796, "energy_above_hull_meV_per_atom": 0, "cohesive_energy_eV_per_atom": 4.43, "band_gap_eV": 0.0, "states_at_fermi_level_per_eV_per_atom": 0.54, "unenhanced_sommerfeld_coefficient_mJ_per_K2_per_mol_of_atoms": 1.28, "density_g_per_cm3": 10.24, "volume_Å3_per_atom": 24.56, "magnetic_order": "none", "formation_energy_with_spin_orbit_eV_per_atom": -0.76, "band_gap_with_spin_orbit_eV": 0.0, "states_at_fermi_level_with_spin_orbit_per_eV_per_atom": 0.54, "dimensions_of_bonding": 3, "is_polar": false, "nearest_neighbours_Å": {"Pt–In": 2.71, "Ba–Pt": 3.48}, "neighbours": {"Ba": "8 Pt (4 at 3.48 and 4 at 3.70 Å) and 9 In (4 at 3.62, 4 at 3.69 and 1 at 3.78 Å)", "Pt1": "4 In at 2.72 Å, 4 Pt at 3.40 Å and 4 Ba at 3.48 Å", "Pt2": "5 In (1 at 2.71 and 4 at 2.75 Å) and 4 Ba at 3.70 Å", "In1": "4 Pt at 2.75 Å, 4 In at 3.40 Å and 4 Ba at 3.69 Å", "In2": "5 Pt (1 at 2.71 and 4 at 2.72 Å) and 5 Ba (4 at 3.62 and 1 at 3.78 Å)"}, "lowest_mixture_of_other_formulas": [{"formula": "Ba4Pt9In13", "space_group": "P-6m2", "share_of_atoms": 0.8, "formation_energy_eV_per_atom": -0.765, "structure_is_by_analogy": true}, {"formula": "Ba2Pt3", "space_group": "Cmce", "share_of_atoms": 0.154, "formation_energy_eV_per_atom": -0.903, "structure_is_from": "OQMD"}, {"formula": "BaPt2", "space_group": "Fd-3m", "share_of_atoms": 0.046, "formation_energy_eV_per_atom": -0.863, "structure_is_from": "the Materials Project"}], "energy_above_that_mixture_meV_per_atom": -5}, "structure": {"origin_choice": 2, "cell": {"a": 4.808, "c": 10.625}, "sites": [["Ba", "2c", 0.25, 0.25, 0.2366], ["Pt", "2a", 0.75, 0.25, 0], ["Pt", "2c", 0.25, 0.25, 0.6262], ["In", "2b", 0.75, 0.25, 0.5], ["In", "2c", 0.25, 0.25, 0.881]], "relaxed_in": "r²SCAN", "before_relaxation": {"source": "a calculated one from the Alexandria database", "space_group": "P4/nmm", "origin_choice": 2, "cell": {"a": 4.843, "c": 10.74}, "sites": [["Ba", "2c", 0.25, 0.25, 0.2359], ["Pt", "2a", 0.75, 0.25, 0], ["Pt", "2c", 0.25, 0.25, 0.6267], ["In", "2b", 0.75, 0.25, 0.5], ["In", "2c", 0.25, 0.25, 0.8805]]}}, "notes_on_the_results": {"notes": ["Another structure of this formula, one from the Materials Project in space group I4/mmm, lies 6 meV per atom above the crystal.", "No lower state came from starting with parallel or opposed spins."]}, "run_times": {"relaxation_and_ground_state": ["The learned potential PET-MAD, first guess at the structure, which DFT may not use (10 atoms): 12 s on 4 vCPUs (AMD EPYC).", "Our DFT code, r²SCAN single point, 9 runs: from 18 s (10 atoms, 75 k-points, spin-polarised) to 55 s (10 atoms, 128 k-points, spin-polarised, light settings) on 4 vCPUs (Intel Xeon), summing to 4.8 min.", "Our DFT code, r²SCAN single point, 2 runs (20 atoms, 64 k-points, spin-polarised, light settings): 7 to 9 s each on 16 vCPUs (AMD EPYC).", "Our DFT code, r²SCAN relaxation, 2 runs (10 atoms, 5 steps): 14 s (192 k-points) and 17 s (384 k-points) on 16 vCPUs (Intel Xeon).", "Our DFT code, r²SCAN single point with band energies (10 atoms, 192 k-points, bands at 93 k-points): 30 s on 16 vCPUs (Intel Xeon).", "Our DFT code, r²SCAN single point with density of states (10 atoms, 72 k-points, 576-point k-mesh for the density of states): 31 s on 4 vCPUs (Intel Xeon).", "Our DFT code, r²SCAN+SOC single point with density of states (10 atoms, 72 k-points, 576-point k-mesh for the density of states): 28 s on 16 vCPUs (Intel Xeon).", "Together these used 50 vCPU-minutes."]}}